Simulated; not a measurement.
{"formula": "GdMnSi", "space_group": "P4/nmm", "property": "plasma frequency and Fermi velocity", "method": {"name": "r²SCAN", "program": "The DFT code and BoltzTraP2 26.3.1", "known_error": "In our tests on 28 metals, its plasma frequencies missed the measured ones by 13% in the median and were mostly too high, most of all in the magnets Fe and FeSn, at 1.7 and 2.6 times the measured."}, "notes": ["BoltzTraP2 interpolated the bands from 175 irreducible k-points. The sums over the Fermi surface are at 300 K, without spin–orbit coupling. The plasma frequency is Drude's, unscreened. All electrons are taken to have one mean free path λ, which isn't calculated. Correlations that make electrons heavier are left out.", "These are the figures of the magnetic order that is given, and can change much with that order.", "The remaining notes are on the crystal's structure and ground state.", "r²SCAN can give a metal moments that are too large, or that the real one lacks, and can choose the wrong order.", "r²SCAN's large moments on Mn made several metals' volumes over 5% too large in our tests."], "caution": "The crystal's structure or ground state is in some doubt; see the notes after the results.", "values": {"plasma_frequency_eV": 1.49, "rms_fermi_velocity_1e5_m_per_s": 2.07, "resistivity_times_mean_free_path_1e-16_ohm_m2": 50.8, "lowest_plasma_frequency_eV": 1.42, "highest_plasma_frequency_eV": 1.52, "resistivity_times_mean_free_path_along_best_axis_1e-16_ohm_m2": 49.1, "resistivity_times_mean_free_path_along_worst_axis_1e-16_ohm_m2": 51.7, "spin_polarisation_of_current_percent": 16}, "structure": {"origin_choice": 2, "cell": {"a": 4.033, "c": 7.279}, "sites": [["Gd", "2c", 0.25, 0.25, 0.3427], ["Mn", "2a", 0.75, 0.25, 0], ["Si", "2c", 0.25, 0.25, 0.7867]], "relaxed_in": "r²SCAN", "starting_structure": "a calculated one from the Materials Project"}, "ground_state": {"method": "r²SCAN", "program": "dft", "energy_above_hull_meV_per_atom": 0, "magnetic_order": "ferrimagnetic", "kind_of_order_is_decided_in_this_method": false}, "notes_on_the_results": {"notes": ["The plasma frequency is 1.52 eV in the ab plane and 1.42 along c, with a root mean square of 1.49.", "The resistivity times λ is 51.7 × 10⁻¹⁶ Ω m² in the ab plane and 49.1 along c, with a harmonic mean of 50.8.", "The mean plasma frequency is 1.14 eV for the majority spin and 0.97 eV for the minority spin, which add in squares. In these sums the two spins have 0.19 and 0.20 states per eV and atom, with root-mean-square velocities of 2.27 and 1.87 × 10⁵ m/s. With one relaxation time, the current's spin polarisation is 16%, in favour of the majority spin.", "The remaining notes are on the crystal's structure and ground state.", "Learned potentials relaxed some other structures of this formula and put them higher, and DFT didn't calculate them, so one may still be lower.", "The magnetic order is undecided, since the lowest states are too close to rank with confidence."]}, "run_times": {"this_property": ["r²SCAN single point with band energies, 3 runs (6 atoms, 784 k-points, spin-polarised): from 19 s (bands at 75 k-points) to 32 s (bands at 320 k-points) on 16 vCPUs (AMD EPYC), summing to 71 s.", "BoltzTraP2, band interpolation and Boltzmann transport, 2 runs (6 atoms, 9 bands): 3 s (75 irreducible k-points) and 4 s (175 irreducible k-points) on 4 vCPUs (Intel Xeon).", "Together these used 19 vCPU-minutes."]}}